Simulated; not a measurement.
{"formula": "BaCoP", "space_group": "P2_1/c", "property": "band gap", "method": {"name": "HSE06, without phonons or spin–orbit coupling", "program": "dft", "known_error": "In our tests HSE06 closed several narrow gaps, of up to 0.3 eV, and an optical one of 0.75 eV. A zero can also be false where the real crystal has a lower symmetry."}, "notes": ["The run keeps the crystal's symmetry, so it could miss a gap that needs orbitals or charges to order.", "The remaining notes are on the crystal's structure and ground state.", "r²SCAN puts the magnetic metals Cr, Fe and Co too low in energy beside many of their compounds, so one that has been made can seem unstable, most of all where that element is among its competing phases.", "r²SCAN's large moments can open a gap in a chalcogenide or pnictide of Fe, Co or Ni that is really a metal, as FeSe is, though a real gap may also be over twice as wide.", "r²SCAN can choose the wrong magnetic order, or give one to a crystal that really has none."], "values": {"band_gap_eV": 0.0}, "structure": {"cell": {"a": 3.984, "b": 9.628, "c": 7.378, "beta": 92.33}, "sites": [["Ba", "4e", 0.2235, 0.1971, 0.0049], ["Co", "4e", 0.2391, 0.517, 0.8972], ["P", "4e", 0.2677, 0.5454, 0.1943]], "relaxed_in": "r²SCAN", "starting_structure": "a calculated one from the Alexandria database"}, "ground_state": {"method": "r²SCAN", "program": "dft", "energy_above_hull_meV_per_atom": 123, "band_gap_eV": 0.08, "magnetic_order": "antiferromagnetic"}, "notes_on_the_results": {"notes": ["The valence and conduction bands overlap, by at least 0.34 eV.", "The remaining notes are on the crystal's structure and ground state.", "The crystal's relaxation began in space group Pnma with 12 atoms in the primitive cell, and didn't keep that symmetry.", "Another structure of this formula, one from OQMD in space group Cmce, lies 84 meV per atom below the crystal."]}, "run_times": {"this_property": ["HSE06 single point with band energies (24 atoms, 16 k-points, bands at 9 k-points, spin-polarised): 3.2 min on 32 vCPUs (Intel Xeon).", "HSE06 single point (24 atoms, 16 k-points, spin-polarised): 63 s on 32 vCPUs (Intel Xeon).", "Together these used 2.2 vCPU-hours."]}}